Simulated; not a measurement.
{"formula": "Mg3WPd12", "space_group": "P4/mmm", "property": "relaxed structure and formation energy", "method": {"name": "r²SCAN", "program": "dft", "known_error": "On alloys and other crystals with few anions or none in our tests, it missed measured formation enthalpies by 0.05 eV per atom and volumes by 1.5% on average. Its competing phases and elements may have used any of our builds. Put on one zero, their energies agreed within 0.13 meV per atom in nine of ten, but about one magnetic run in fifty ended in another state."}, "notes": ["A learned potential took the relaxation's first steps, and DFT finished it. No distortion of lower symmetry was looked for, except any that an order of spins or orbitals brings, so the crystal may be unstable against one.", "The values with spin–orbit coupling rest on a further run, with no atom moved. All the others leave it out.", "The hull is built from a list of measured and predicted phases of these elements, in the same method. Most of those were relaxed by a learned potential and then loosely by DFT, which in a few left the potential's cell as it was.", "In our tests the cohesive energies of 22 transition metals missed by 0.4 eV per atom on average, and a compound carries its elements' errors in proportion.", "The states at the Fermi level are averaged over about 0.1 eV.", "A label such as Mg1 counts that element's sites, in the structure's order.", "The formation energy is relative to hcp Mg, bcc W and fcc Pd (ferromagnetic in r²SCAN, unlike the real metal; the moments lower that metal by about 10 meV per Pd atom).", "Our list of phases has no other structure of this formula, so none was compared."], "values": {"formation_energy_eV_per_atom": -0.372, "energy_above_hull_meV_per_atom": 15, "cohesive_energy_eV_per_atom": 4.27, "band_gap_eV": 0.0, "states_at_fermi_level_per_eV_per_atom": 0.67, "unenhanced_sommerfeld_coefficient_mJ_per_K2_per_mol_of_atoms": 1.58, "density_g_per_cm3": 10.53, "volume_Å3_per_atom": 15.11, "magnetic_order": "none", "formation_energy_with_spin_orbit_eV_per_atom": -0.368, "band_gap_with_spin_orbit_eV": 0.0, "states_at_fermi_level_with_spin_orbit_per_eV_per_atom": 0.66, "dimensions_of_bonding": 3, "is_polar": false, "nearest_neighbours_Å": {"Pd–Pd": 2.71, "W–Pd": 2.71, "Mg–Pd": 2.75}, "neighbours": {"Mg1 and Mg2": "12 Pd at 2.75 to 2.88 Å [cuboctahedron]", "W": "12 Pd (8 at 2.71 and 4 at 2.76 Å) [cuboctahedron]", "Pd1, Pd3 and Pd4": "4 Mg at 2.75 to 2.79 Å and 8 Pd at 2.76 to 2.82 Å [cuboctahedron]", "Pd2": "8 Pd at 2.71 Å and 4 W at 2.76 Å [cuboctahedron]", "Pd5": "2 W at 2.71 Å, 8 Pd (2 at 2.71, 4 at 2.76 and 2 at 2.81 Å) and 2 Mg at 2.88 Å [cuboctahedron]"}, "shortest_distances_of_other_pairs_Å": {"Mg–Mg": 3.91, "W–W": 3.91, "Mg–W": 3.98}, "lowest_mixture_of_other_formulas": [{"formula": "MgPd3", "space_group": "I4/mmm", "share_of_atoms": 0.5, "formation_energy_eV_per_atom": -0.471, "structure_is_from": "the Materials Project"}, {"formula": "MgWPd6", "space_group": "P4/mmm", "share_of_atoms": 0.5, "formation_energy_eV_per_atom": -0.303, "structure_is_by_analogy": true}], "energy_above_that_mixture_meV_per_atom": 15}, "structure": {"cell": {"a": 3.907, "c": 15.837}, "sites": [["Mg", "1a", 0, 0, 0], ["Mg", "2g", 0, 0, 0.2484], ["W", "1b", 0, 0, 0.5], ["Pd", "1c", 0.5, 0.5, 0], ["Pd", "1d", 0.5, 0.5, 0.5], ["Pd", "2h", 0.5, 0.5, 0.2539], ["Pd", "4i", 0, 0.5, 0.1258], ["Pd", "4i", 0, 0.5, 0.3816]], "relaxed_in": "r²SCAN", "before_relaxation": {"source": "a calculated one from the Alexandria database", "space_group": "P4/mmm", "cell": {"a": 3.953, "c": 15.897}, "sites": [["Mg", "1a", 0, 0, 0], ["Mg", "2g", 0, 0, 0.2482], ["W", "1b", 0, 0, 0.5], ["Pd", "1c", 0.5, 0.5, 0], ["Pd", "1d", 0.5, 0.5, 0.5], ["Pd", "2h", 0.5, 0.5, 0.2533], ["Pd", "4i", 0, 0.5, 0.1255], ["Pd", "4i", 0, 0.5, 0.3813]]}}, "notes_on_the_results": {"notes": ["No lower state came from starting with parallel or opposed spins."]}, "run_times": {"relaxation_and_ground_state": ["The learned potential PET-MAD, first guess at the structure, which DFT may not use (16 atoms): 10 s on 4 vCPUs (Intel Xeon).", "r²SCAN single point, 3 runs (16 atoms): from 25 s (196 k-points, light settings) to 29 s (32 k-points, spin-polarised) on 4 vCPUs (Intel Xeon), summing to 81 s.", "r²SCAN single point, 10 runs: from 10 s (16 atoms, 243 k-points, spin-polarised, light settings) to 29 s (32 atoms, 98 k-points, spin-polarised, light settings) on 16 vCPUs, summing to 2.9 min.", "r²SCAN relaxation (16 atoms, 196 k-points, 5 steps): 21 s on 16 vCPUs (Intel Xeon).", "r²SCAN single point with band energies (16 atoms, 196 k-points, bands at 111 k-points): 10 s on 16 vCPUs (AMD EPYC).", "r²SCAN single point with density of states (16 atoms, 98 k-points, 784-point k-mesh for the density of states): 9 s on 16 vCPUs (AMD EPYC).", "r²SCAN+SOC single point with density of states (16 atoms, 98 k-points, 784-point k-mesh for the density of states): 26 s on 16 vCPUs (AMD EPYC).", "Together these used 70 vCPU-minutes."]}}